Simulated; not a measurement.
{"formula": "Sr2Pd6GaP", "space_group": "R-3m", "property": "electric field gradients and quadrupole couplings", "method": {"name": "r²SCAN", "program": "dft", "known_error": "In our tests on 74 crystals, 83 quadrupole couplings of various elements lay typically 10% from the measured ones, and within 25% four times in five, though small ones can be far off."}, "notes": ["The gradients are for atoms at rest. Vzz is the tensor's principal value of largest size. A coupling is the size of eQVzz/h, for the isotope's tabulated quadrupole moment Q (Stone, IAEA, INDC(NDS)-0833, 2021)."], "caution": "Some of these results are doubtful; see the notes after them.", "values": {"sites": {"Sr": {"Vzz_1e21_V_per_m2": -0.84, "asymmetry": 0.0, "isotope": "87Sr", "quadrupole_coupling_size_MHz": 6.16, "highest_NQR_line_MHz": 1.03}, "Pd": {"Vzz_1e21_V_per_m2": null}, "Ga": {"Vzz_1e21_V_per_m2": -16.9, "asymmetry": 0.0, "Vzz_axis": "along c", "isotope": "69Ga", "quadrupole_coupling_size_MHz": 70.0, "highest_NQR_line_MHz": 35.0}, "P": {"Vzz_1e21_V_per_m2": 2.78, "asymmetry": 0.0}}}, "structure": {"cell": {"a": 6.385, "c": 17.276}, "sites": [["Sr", "6c", 0, 0, 0.2783], ["Pd", "18h", 0.1431, 0.8569, 0.1114], ["Ga", "3a", 0, 0, 0], ["P", "3b", 0, 0, 0.5]], "relaxed_in": "r²SCAN", "starting_structure": "a calculated one from the Alexandria database"}, "ground_state": {"method": "r²SCAN", "program": "dft", "energy_above_hull_meV_per_atom": 38, "magnetic_order": "none"}, "notes_on_the_results": {"notes": ["In 10²¹ V/m², Vzz comes out as −10.0 (asymmetry 0.54) at Pd. That isn't given as a value, since it's what is left of large parts that cancel, on which our codes have disagreed.", "By Löwdin's projections, Ga's p orbital along the axis of Vzz holds 1.04 electrons, and the two across it 0.67 each on average. These counts move charge from anions to cations, so they compare only between sites with like neighbours, and to about 0.03 electron. In our tests such counts followed large changes of a gradient, but not always those of about 10%.", "At Sr and P, a coarser mesh of k-points may change the gradient by up to a quarter, or by 0.04 × 10²¹ V/m² where it is small.", "The remaining notes are on the crystal's structure and ground state.", "The ground state's bands, in r²SCAN, touch or overlap only slightly, and that functional can close a real gap."]}, "run_times": {"this_property": ["r²SCAN single point with electric field gradients, 2 runs (10 atoms): 10 s (1,024 k-points) and 22 s (13×13×13 k-mesh) on 16 vCPUs (AMD EPYC).", "r²SCAN single point (10 atoms, 448 k-points): 33 s on 4 vCPUs (AMD EPYC).", "Together these used 11 vCPU-minutes."]}}